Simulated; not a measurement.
{"formula": "C12H14Cl4N4O2Pt", "space_group": "P-1", "property": "orbital make-up of the electronic states", "method": {"name": "r²SCAN+rVV10, with Löwdin's projections of the states", "program": "our DFT code", "known_error": "In our tests on 61 crystals, our DFT code and VASP agreed within 0.05 eV on a centre and 1 point on a share nine times in ten, but another choice of orbitals often changes a share by 10 to 60% of itself, and typically moves a centre by 0.1 eV, or by 0.3 for an early metal's d and 0.7 for a metal's p."}, "notes": ["Our DFT code projects the states on free atoms' orbitals, made orthogonal by Löwdin's method, and our own script averages over energy, so counts and shares are approximate.", "A shell's centre is the mean energy of the middle 80% of its filled states, over all its element's atoms, and its marks are the means around their 10% and 90% points. Its count includes its share of the bonds, so a formally empty shell has one too.", "Energies are from the valence-band top, and states are counted down to −12 eV. A shell may have gaps between its marks, so its centre is a mean and needn't be a level. Weight in a distant band can pull a mark far out, and the centre too.", "The shares of the highest filled and the lowest empty state are means over any states that are degenerate with them. Those within 0.3 eV can differ, since a flatter band nearby can outweigh that state.", "The rest of the states lies in shells that aren't named, such as most elements' outer s, or in no orbital, as between the atoms. Most metals' empty p shells aren't projected on, so their neighbours' counts and shares take in part of that weight.", "These states are calculated without spin–orbit coupling, which would split Pt 5d.", "The remaining notes are on the crystal's structure and ground state.", "With spin–orbit coupling a gap in r²SCAN+rVV10 is usually too narrow, so it needn't be nearer the real one than the gap without."], "caution": "Some of these results are doubtful; see the notes after them.", "values": {"filled_shells": {"Pt 5d": {"electrons_per_atom": 8.6, "centre_eV": -1.52, "lower_mark_eV": -4.6, "upper_mark_eV": 0.0}, "C 2p": {"electrons_per_atom": 2.4, "centre_eV": -5.82, "lower_mark_eV": -9.3, "upper_mark_eV": -2.5}, "O 2p": {"electrons_per_atom": 4.7, "centre_eV": -3.5, "lower_mark_eV": -7.0, "upper_mark_eV": -1.4}, "N 2p": {"electrons_per_atom": 3.5, "centre_eV": -6.52, "lower_mark_eV": -10.3, "upper_mark_eV": -1.8}, "H 1s": {"electrons_per_atom": 0.6, "centre_eV": -7.32, "lower_mark_eV": -10.3, "upper_mark_eV": -4.7}, "Cl 3p": {"electrons_per_atom": 5.5, "centre_eV": -2.51, "lower_mark_eV": -4.7, "upper_mark_eV": -0.7}}, "shares_within_0.3_eV_of_the_valence_band_top_percent": {"Pt 5d": 61, "Cl 3p": 29, "C 2p": 4, "N 2p": 1, "the rest": 4}, "shares_within_0.3_eV_of_the_conduction_band_bottom_percent": {"C 2p": 64, "N 2p": 23, "O 2p": 6, "Pt 5d": 2, "Cl 3p": 1, "the rest": 4}, "shares_of_the_highest_filled_state_percent": {"Pt 5d": 58, "Cl 3p": 38, "C 2p": 2, "the rest": 2}, "shares_of_the_lowest_empty_state_percent": {"C 2p": 65, "N 2p": 24, "O 2p": 6, "Cl 3p": 1, "the rest": 4}}, "structure": {"cell": {"a": 6.832, "b": 7.326, "c": 8.307, "alpha": 89.14, "beta": 73.75, "gamma": 88.23}, "sites": [["Pt", "1a", 0, 0, 0], ["C", "2i", 0.0107, 0.3226, 0.6556], ["C", "2i", 0.0946, 0.7671, 0.4403], ["C", "2i", 0.0876, 0.6388, 0.1775], ["C", "2i", 0.2277, 0.3804, 0.5914], ["C", "2i", 0.2934, 0.8143, 0.3665], ["C", "2i", 0.2875, 0.6876, 0.1096], ["O", "2i", 0.3031, 0.4667, 0.6853], ["N", "2i", 0.3301, 0.3366, 0.4345], ["N", "2i", 0.3833, 0.7724, 0.2056], ["H", "2i", 0.0297, 0.8003, 0.5716], ["H", "2i", 0.0063, 0.5708, 0.1029], ["H", "2i", 0.2675, 0.2678, 0.3574], ["H", "2i", 0.3855, 0.884, 0.4316], ["H", "2i", 0.3722, 0.6645, 0.9802], ["H", "2i", 0.4726, 0.3879, 0.3865], ["H", "2i", 0.4694, 0.1874, 0.8473], ["Cl", "2i", 0.2033, 0.1886, 0.1016], ["Cl", "2i", 0.2687, 0.9517, 0.7622]], "relaxed_in": "r²SCAN+rVV10", "starting_structure": "a measured one from the Crystallography Open Database"}, "ground_state": {"method": "r²SCAN+rVV10", "program": "our DFT code", "energy_above_hull_meV_per_atom": 199, "magnetic_order": "none"}, "notes_on_the_results": {"notes": ["What a shell has below the lowest energy that is counted, as in the 2s bands of N, O and F, is left out, so its count can be short. That limit may run through a band here, so the marks and centres of N 2p and H 1s may depend on it.", "The remaining notes are on the crystal's structure and ground state.", "In our tests on crystals of molecules, so narrow a gap in r²SCAN+rVV10 was typically 25 to 40% narrower than HSE06's."]}, "run_times": {"this_property": ["Our DFT code, r²SCAN+rVV10 single point with density of states (37 atoms, 4×4×4 k-mesh, 504-point k-mesh for the density of states): 78 s on 16 vCPUs (AMD EPYC)."]}}